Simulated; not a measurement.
{"formula": "HfS2", "space_group": "P-3m1", "property": "point defect", "of": {"defect": "F on S's site"}, "method": {"name": "r²SCAN+rVV10 supercell at one k-point, searched from several starting structures in PBEsol, relaxed in VASP, given its energies by single points in our DFT code, corrected for its size, and set against HSE06's band edges, with VASP's changes of energy in a larger supercell of 108 atoms", "program": "VASP 6.6.1 for the supercells' structures, with our DFT code for their energies, our DFT code for the band edges and the permittivity, and pydefect 0.10.1 for the correction", "known_error": "Twenty donors' levels were 0.15 eV from measured ones on average, but the seven deeper than 0.1 eV were 0.4 off and the worst 1.4; formation energies were 0.5 eV off for Schottky and Frenkel pairs, nearly all in halides, and a like calculation of neutral oxygen vacancies was 0.8 eV off; those tests had no larger supercell. All those tests but the oxygen vacancies' had VASP's energies for the supercells, and not our DFT code's. The cells weren't relaxed again in our DFT code, which would usually change the energies only slightly."}, "notes": ["Charges from +1 to −1 were calculated, in a supercell of 54 atoms whose images lie 10.9 Å apart. There, at one mean-value k-point, away from Γ, VASP relaxed eight defect structures with PBEsol, and then, with r²SCAN+rVV10, the best at each charge that the defect held. A relaxation stops, often at its first step in the second functional, once it is predicted to gain under 4 meV more in the first or 8 meV in the second, and that gain is counted. One that runs out of steps may have up to 50 meV left. The size correction (after Kumagai and Oba) uses a static permittivity of 5 to 36 by axis.", "Only the nearest neighbours are listed, so longer bonds may be left out.", "The remaining notes are on the crystal's structure and ground state.", "The gap in r²SCAN+rVV10 is typically 20 to 30% too narrow, by our tests."], "caution": "The crystal's structure or ground state is in some doubt; see the notes after the results.", "values": {"host_band_gap_eV": 1.86, "stable_charges": [1, 0], "further_charges_may_be_stable": true, "transition_levels": [{"charges": "+1/0", "above_valence_band_eV": 1.83, "below_conduction_band_eV": 0.02, "kind": "shallow donor"}], "formation_energy_with_fermi_level_at_valence_band_top_eV": {"+1": -0.64, "0": 1.2}, "formation_energy_with_fermi_level_in_mid_gap_eV": 0.29, "growth_for_these_energies": {"favours_the_defect": "most", "chemical_potentials_from_elements_at_0_K_eV": {"F": -4.73, "S": -1.87}, "in_equilibrium_with": ["solid HfF₄ (structure by analogy)", "solid Hf₅S₈ (structure by analogy)"]}}, "structure": {"cell": {"a": 3.63, "c": 5.88}, "sites": [["Hf", "1a", 0, 0, 0], ["S", "2d", "1/3", "2/3", 0.2445]], "relaxed_in": "r²SCAN+rVV10", "starting_structure": "a calculated one from the Materials Project"}, "ground_state": {"method": "r²SCAN+rVV10", "program": "our DFT code", "energy_above_hull_meV_per_atom": 0, "magnetic_order": "none"}, "notes_on_the_results": {"notes": ["Aligned by the mean electrostatic potential, HSE06's valence-band top lies 0.30 eV below r²SCAN+rVV10's, and its conduction-band bottom 0.20 eV above r²SCAN+rVV10's, whose gap is 1.35 eV with the supercell's settings. These values leave out spin–orbit coupling, which hardly changes the ground state's gap. Unless it is said below, a deep level stays put while those edges move, so its depth changes by that edge's shift.", "The formation energies and levels are from single points in our DFT code with r²SCAN+rVV10, at the same k-point, on the structures that VASP relaxed: the perfect cell's and the defect's at a charge of +1. The elements' energies are our DFT code's too, as the chemical potentials are. The structures, the spins, the orbitals that decide which states count, the band masses and the changes in the larger supercell are VASP's. So are r²SCAN's own gap and band edges above.", "With r²SCAN+rVV10, VASP also relaxed the states that are stable or nearly so in a larger supercell, of 108 atoms whose images lie 13.9 Å apart, and corrected them likewise. That changed their energies by −0.08 eV at +1. The results include those changes, while the structures and any other state's energy are the first cell's. Counting from the valence-band top, the first cell alone gave (+1/0) shallow, about 0.024 eV from the conduction-band bottom by a hydrogen-like model.", "The level (+1/0) is shallow: no deeper state of its electron was found by a search that began in PBEsol, and a hydrogen-like model with a calculated band mass of 0.63 free-electron masses binds it by roughly 0.024 eV.", "At a charge of +1, it has 3 Hf at 2.31 to 2.34 Å, where S had 3 Hf at 2.54 Å, and lies 0.7 Å off the site.", "At a charge of −1 each of the search's usual starting structures that settled in PBEsol left the extra electrons in its conduction band, which lies too low, or just below it, in an orbital that reaches far from the defect. In the perfect supercell, the best of nine other k-points puts the lowest empty level 0.26 eV higher than the usual one does. So four distorted starting structures were relaxed again at that k-point, whose total energies can't be set against the usual one's. None gave a settled structure with those electrons localised below the usual k-point's conduction band. A DX centre isn't ruled out.", "F₂ is taken as no richer than at 1000 K and 1 bar, and all else is at 0 K. With the Fermi level less than 0.64 eV above the valence-band top its energy is below zero, so it would form until it had pushed the Fermi level back.", "The remaining notes are on the crystal's structure and ground state.", "Only estimates put some other structures of this formula higher, so one may still be lower. They rest on stored DFT results in our DFT code's r²SCAN, shifted by a fit to the scale of our DFT code's r²SCAN+rVV10. Only the shift depends on structures that a learned potential relaxed."]}, "run_times": {"this_property": ["Our DFT code, r²SCAN single point, 2 runs (3 atoms): 3 s (196 k-points) and 5 s (700 k-points) on 4 vCPUs (AMD EPYC).", "Our DFT code, r²SCAN single point with band energies, 3 runs (3 atoms): from 4 s (320 k-points, bands at 4 k-points) to 6 s (196 k-points, bands at 119 k-points) on 4 vCPUs (AMD EPYC), summing to 15 s.", "Our DFT code, HSE06 single point with band energies (3 atoms, 288 k-points, bands at 4 k-points): 27 s on 16 vCPUs (AMD EPYC).", "Our DFT code, r²SCAN DFPT Γ-point phonons, permittivity and Born charges with their ground state (3 atoms, 288 k-points, 288-point k-mesh for the density and further k-points of its own for the field's response): 22 s on 4 vCPUs (AMD EPYC).", "pydefect, finite-size charge corrections, 11 runs: 2 to 3 s each on 4 vCPUs (AMD EPYC), summing to 32 s.", "Our DFT code, r²SCAN+rVV10 single point, 2 runs (54 atoms, 1 k-point): 28 s (charged cell) and 51 s on 4 vCPUs (Intel Xeon).", "Our DFT code, r²SCAN+rVV10 single point with band energies (3 atoms, 320 k-points, bands at 4 k-points): 9 s on 4 vCPUs (Intel Xeon).", "Its runs, timed or not, include those on the perfect crystal, and any on an element, but not those behind its hull of competing phases."]}}